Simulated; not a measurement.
{"formula": "Mo3S4", "space_group": "R-3", "property": "electric field gradients and quadrupole couplings", "method": {"name": "r²SCAN", "program": "dft", "known_error": "In our tests on 74 crystals, 83 quadrupole couplings of various elements lay typically 10% from the measured ones, and within 25% four times in five, though small ones can be far off."}, "notes": ["The gradients are for atoms at rest. Vzz is the tensor's principal value of largest size. A coupling is the size of eQVzz/h, for the isotope's tabulated quadrupole moment Q (Stone, IAEA, INDC(NDS)-0833, 2021). A site's number counts its element's sites in the structure's order."], "caution": "Some of these results are doubtful; see the notes after them.", "structure": {"cell": {"a": 9.243, "c": 10.956}, "sites": [["Mo", "18f", 0.0137, 0.1743, 0.3897], ["S", "6c", 0, 0, 0.2206], ["S", "18f", 0.019, 0.3785, 0.2476]], "relaxed_in": "r²SCAN", "starting_structure": "a measured one from the Crystallography Open Database"}, "values": {"sites": {"Mo": {"Vzz_1e21_V_per_m2": -2.61, "asymmetry": 0.71, "isotope": "95Mo", "quadrupole_coupling_size_MHz": 1.39, "highest_NQR_line_MHz": 0.386}, "S1": {"Vzz_1e21_V_per_m2": -1.46, "asymmetry": 0.0, "Vzz_axis": "along c", "isotope": "33S", "quadrupole_coupling_size_MHz": 2.44, "highest_NQR_line_MHz": 1.22}, "S2": {"Vzz_1e21_V_per_m2": -4.48, "asymmetry": 0.94, "Vzz_axis": "at 75° to its shortest bond (to Mo)", "isotope": "33S", "quadrupole_coupling_size_MHz": 7.51, "highest_NQR_line_MHz": 4.27}}}, "ground_state": {"method": "r²SCAN", "program": "dft", "energy_above_hull_meV_per_atom": 51, "magnetic_order": "none"}, "notes_on_the_results": {"notes": ["By Löwdin's projections, S1's p orbital along the axis of Vzz holds 1.50 electrons, and the two across it 1.46 each on average; S2's p orbital along the axis of Vzz holds 1.54 electrons, and the two across it 1.43 each on average. These counts move charge from anions to cations, so they compare only between sites with like neighbours, and to about 0.03 electron. So small an imbalance says little about the gradient.", "At Mo, a coarser mesh of k-points may change the gradient by up to a quarter, or by 0.04 × 10²¹ V/m² where it is small.", "Where the asymmetry is near 1, Vzz's sign and axis say little.", "The remaining notes are on the crystal's structure and ground state.", "Only estimates put some other structures of this formula higher, so one may still be lower. They rest on stored DFT results in the DFT code's r²SCAN+rVV10, shifted by a fit to the scale of the DFT code's r²SCAN. Only the shift depends on structures that a learned potential relaxed."]}, "run_times": {"this_property": ["r²SCAN single point with electric field gradients, 2 runs (14 atoms): 9 s (686 k-points) and 10 s (324 k-points) on 16 vCPUs.", "r²SCAN single point (14 atoms, 324 k-points): 9 s on 16 vCPUs (AMD EPYC).", "Together these used 7.5 vCPU-minutes."]}}